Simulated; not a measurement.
{"property": "capture of carriers at a defect's level", "host": "β-Si₃N₄", "formula": "Si3N4", "space_group": "P6_3/m", "defect": "C on a site of Si next to C on a site of Si", "symbol": "C_Si–C_Si", "level": "(+1/0)", "method": "Every value is calculated by DFT, and not measured, in our plane-wave PAW DFT code. Each is under its method's name: the screened hybrid HSE06; DD-r²SCAN, which is r²SCAN with a share of 1/ε∞ = 0.248 of unscreened exact exchange; the middle-range hybrid HISS; or plain r²SCAN, whose gap is too narrow. The cell has 168 sites, on r²SCAN's lattice, with one mean-value k-point and smooth cutoffs centred on 480 eV (HSE06 and HISS) and 510 eV (DD-r²SCAN and r²SCAN). Each charge's start came from a search of many sites, shapes and spins in r²SCAN and HSE06, on an earlier build. HSE06 relaxed those starts. To find two states that a downhill path joins, one charge's structure is then given the other charge and relaxed. Each method relaxed both states at those spins, and followed each along the line through the minima, with closed shells kept unpolarised. Lower electronic states were searched for at both minima's structures, and not at the other points. The points take a looser SCF tolerance than the default, which moved a test's energy by under 0.2 meV. Where the carrier leaves its orbital on the defect, the difference of the two curves is extended as a straight line. Levels have Kumagai and Oba's correction (Phys. Rev. B 89, 195205), and count from that method's own band edges. The ions beyond the cell are added, as a second vibration that a point charge displaces, to the relaxation energies, Huang–Rhys factors, light, barriers and cross-sections. Cross-sections follow Alkauskas, Yan and Van de Walle (Phys. Rev. B 90, 075202), on each method's anharmonic curves. All take HSE06's electron–phonon coupling with the bands within 26 meV of the edge, uncorrected for the cell's charge, and a point charge's Sommerfeld factor at HSE06's harmonic mean mass. That analysis is by our own code. There is no spin–orbit coupling, dispersion term, vibrational entropy or narrowing of the gap by vibrations.", "lab_check": {"result": "This kind missed most of the marks that were set before it was compared with measurements. Only its levels passed. The figures are HSE06's, mostly for Si, Ge and GaN, and no gate oxide or silicon nitride was checked.", "levels": "Passed in HSE06 and DD-r²SCAN, and missed in the other two. 55 of 57 were found, and missed by 0.13 eV on average (10% of the gap), and by up to 0.67. DD-r²SCAN's missed by 0.13, HISS's by 0.18 and r²SCAN's by 0.28. Differences within a host missed by 0.14 eV, which is 90% of their mean size, though those over 0.2 eV had the right sign in 93% of pairs. The only three in oxides (Ga₂O₃ and ZnO) were all about 0.4 eV too shallow (34 to 71% of their depth). HSE06's gaps of GaN and AlN are 8% too narrow, and the other hybrids' 5 to 16% too wide. Oxides' gaps may be further off.", "relaxation_energies": "Missed. 20 were too large by 0.17 eV on average (53% of the measured mean), as an offset and not a factor, and the other hybrids' were larger still. In GaN about 0.07 eV of that comes from how the measured ones are defined. Changes within a host were good to 28%, and those over 0.1 eV had the right sign in 96% of pairs. Ten phonon energies were 37% too low, largely as they leave out the ions beyond the cell.", "light": "Missed. All 16 energies were too low, by 0.45 eV on average (17%; DD-r²SCAN's missed by 12% and HISS's by 11%) and by up to 1.3 in ZnO, though changes over 0.2 eV within a host all had the right sign. Ten widths in GaN were within 11% on average, but their order was unreliable.", "cross_sections": "Missed badly. 30 of 44 got a value. The 16 that release under three times their relaxation energy were off by a median factor of 10, and by up to 10⁵. The other 14 were off by a median factor of about 6,000, and by up to 10¹⁰ or more, nearly all too low, as were all 7 at attractive centres.", "barriers": "Missed. The cross-sections' own had a value for only 11, which missed by 0.02 eV on average, or as much as their size. Of the 16 classical barriers on the curves, 8 were under 0.1 eV, and the rest were 0.12 to 2.3 eV. So a high barrier or a small cross-section here doesn't show that the real capture is slow."}, "known_error": "A random sample, of 69 levels of 25 defects, was repeated in HSE06 in a cell about twice as large, at one k-point. In gaps over 2 eV the levels moved by 0.3% of the gap on average, the relaxation energies by 1.5% of their mean and the barriers by 5% of theirs. In narrower gaps those were 1.3%, 7% and 27%, the last mostly in a few cases. Cross-sections typically moved under twofold, but at worst by over 10⁵ (in Ge). By the later, fuller set of those repeats, about one in nine distances between the minima, and one in seven Huang–Rhys factors, moved by 10% or more. Searching 26 crossings in all coordinates changed their barriers by about 20% of their mean, and lowered 5 by over 0.1 eV. In a small cell, VASP's HSE06 repeated 172 sums of the two relaxation energies to 0.3% of their mean in the wider gaps, and to 0.5% in the narrower. In one more it ended in another electronic state, and was 55% higher. A barrier that rests on an extended curve is rough. Searching 61 defects again, with three times the random moves, found a lower state at 7 of their 183 stable charges (4%).", "definitions": "Q is the mass-weighted distance along the straight line from the higher charge's minimum (x = 0) to the lower's (x = 1). A charge's relaxation energy is its energy at the other's structure above its own minimum. Its phonon energy is from the cell's curvature along Q about that minimum, and its Huang–Rhys factor counts the phonons in its relaxation. A barrier on the curves is the least classical energy at which the two states meet, with the carrier at its band's edge. Tunnelling or a crossing off the line can make a real activation energy far lower, and a repulsive centre's field adds to it. Marcus's is (released − λ)²/4λ, for the mean relaxation energy λ, where the two are within twofold. A capture is inverted if it releases more than the final charge's relaxation energy. Light's energies are vertical ones, between the level and that band's edge. They're given where they lie in the gap and both charges keep the carrier on the defect, and don't show that it glows. A width is at half height, for a Gaussian. It takes one vibration along the line for all those in the cell, and so is narrower than they would give wherever soft and stiff ones both take part. A cross-section is for direct capture by many phonons alone, into one final structure, and is the coefficient over √(3kT/m), with the density-of-states mass. It leaves out capture through excited or hydrogen-like states, other vibrations, Auger capture and light, so a real one can be far larger. The carrier is taken to be in its band, though many oxides trap holes by themselves. A host's atom between the sites, with an empty site beside it, has sometimes just swung aside by about 1 Å, with its bonds whole. A small v is a vacancy.", "notes_with_values_in_HSE06_unless_they_name_another_method": ["Some of these results are doubtful; see the notes after them."], "band_gap_eV": {"HSE06": 5.77, "DD-r²SCAN": 6.95, "HISS": 6.62, "r²SCAN": 4.99}, "level_above_valence_band_eV": {"HSE06": 0.7, "DD-r²SCAN": 1.33, "HISS": 1.25, "r²SCAN": 0.14}, "distance_between_the_minima_u½Å": {"HSE06": 1.19, "DD-r²SCAN": 1.17, "HISS": 1.15, "r²SCAN": 1.09}, "longest_move_of_an_atom_Å": {"HSE06": 0.14, "DD-r²SCAN": 0.13, "HISS": 0.12, "r²SCAN": 0.13}, "part_of_each_relaxation_energy_from_ions_beyond_the_cell_eV": 0.21, "states": [{"charge": 1, "net_spin_μB": 1, "structure_in_HSE06": "One C lies 0.55 Å from a 4-fold site of Si, with 3 N at 1.27 to 1.48 Å. One C lies 0.67 Å from a 4-fold site of Si, with 3 N at 1.37 to 1.40 Å. Those two atoms are 3.67 Å apart.", "relaxation_is_a_rough_one_from_an_extended_curve_in": "r²SCAN", "relaxation_energy_eV": {"HSE06": 0.79, "DD-r²SCAN": 0.9, "HISS": 0.96, "r²SCAN": 0.57}, "phonon_energy_meV": {"HSE06": 61, "DD-r²SCAN": 66, "HISS": 68, "r²SCAN": 54}, "Huang_Rhys_factor": {"HSE06": 11.0, "DD-r²SCAN": 12.0, "HISS": 13.0, "r²SCAN": 8.3}}, {"charge": 0, "net_spin_μB": 0, "structure_in_HSE06": "One C lies 0.51 Å from a 4-fold site of Si, with 3 N at 1.27 to 1.49 Å. One C lies 0.66 Å from a 4-fold site of Si, with 3 N at 1.36 to 1.41 Å. Those two atoms are 3.63 Å apart.", "relaxation_energy_eV": {"HSE06": 0.91, "DD-r²SCAN": 0.97, "HISS": 1.01, "r²SCAN": 0.77}, "phonon_energy_meV": {"HSE06": 66, "DD-r²SCAN": 69, "HISS": 72, "r²SCAN": 63}, "Huang_Rhys_factor": {"HSE06": 12.0, "DD-r²SCAN": 13.0, "HISS": 13.0, "r²SCAN": 11.0}}], "electron_capture": {"reaction": "C_Si–C_Si(+1) + e⁻ → C_Si–C_Si(0)", "centre": "attractive", "energy_released_eV": {"HSE06": 5.07, "DD-r²SCAN": 5.63, "HISS": 5.38, "r²SCAN": 4.85}, "barrier_rests_on_an_extended_curve_in": "r²SCAN", "barrier_on_the_curves_eV": {"HSE06": "over 2.5", "DD-r²SCAN": "over 2.5", "HISS": "over 2.5", "r²SCAN": "over 2.5"}, "Marcus's_barrier_eV": {"HSE06": "over 2.5", "DD-r²SCAN": "over 2.5", "HISS": "over 2.5", "r²SCAN": "over 2.5"}, "emitted_light_eV": {"HSE06": 4.15, "DD-r²SCAN": 4.65, "HISS": 4.37, "r²SCAN": 4.07}, "its_width_at_0_K_eV": {"HSE06": 0.64, "DD-r²SCAN": 0.66, "HISS": 0.68, "r²SCAN": 0.61}, "absorbed_light_that_frees_the_carrier_eV": {"DD-r²SCAN": 6.53, "HISS": 6.33}, "doubts_on_the_cross_section": "In HSE06 the capture releases over three times its relaxation energy, where one vibration gives far too little, and other routes usually take over. An attractive centre often captures much faster through its hydrogen-like states.", "direct_multiphonon_cross_section_at_300_K_cm²": {"HSE06": "under 1e-24", "DD-r²SCAN": "under 1e-24", "HISS": "under 1e-24", "r²SCAN": "under 1e-24"}, "in_HSE06": {"coupling_eV_per_u½Å": 0.015, "coupling_taken_at": "C_Si–C_Si(0)", "Sommerfeld_factor_at_300_K": 14.0}}, "hole_capture": {"reaction": "C_Si–C_Si(0) + h⁺ → C_Si–C_Si(+1)", "centre": "neutral", "energy_released_eV": {"HSE06": 0.7, "DD-r²SCAN": 1.33, "HISS": 1.25, "r²SCAN": 0.14}, "barrier_rests_on_an_extended_curve_in": "DD-r²SCAN and r²SCAN", "barrier_on_the_curves_eV": {"HSE06": 0.0, "DD-r²SCAN": 0.06, "HISS": 0.02, "r²SCAN": 0.09}, "Marcus's_barrier_eV": {"HSE06": 0.01, "DD-r²SCAN": 0.04, "HISS": 0.02, "r²SCAN": 0.1}, "emitted_light_eV": {"DD-r²SCAN": 0.42, "HISS": 0.29}, "absorbed_light_that_frees_the_carrier_eV": {"HSE06": 1.61, "DD-r²SCAN": 2.3, "HISS": 2.25, "r²SCAN": 0.91}, "direct_multiphonon_cross_section_at_300_K_cm²": {"HSE06": 2.6e-14, "DD-r²SCAN": 9.6e-15, "HISS": 1.5e-14, "r²SCAN": 1.8e-15}, "its_range_among_the_hybrids_in_decades": 0.4, "in_HSE06": {"coupling_eV_per_u½Å": 0.09, "coupling_taken_at": "C_Si–C_Si(+1)", "Sommerfeld_factor_at_300_K": 1.0, "coefficient_at_300_K_cm³_per_s": 3e-07, "cross_section_cm²": {"150 K": 3.8e-14, "450 K": 1.9e-14}, "its_activation_energy_near_300_K_eV": -0.02}}, "agreement_between_methods": {"the_level_lies": {"in the gap's lower half": "HSE06, DD-r²SCAN, HISS and r²SCAN"}, "the_lower_barrier_on_the_curves_is": {"the hole's": "HSE06, DD-r²SCAN, HISS and r²SCAN"}, "the_electron's_capture_is": {"inverted": "HSE06, DD-r²SCAN, HISS and r²SCAN"}, "the_hole's_capture_is": {"not inverted": "HSE06 and r²SCAN", "inverted": "DD-r²SCAN and HISS"}, "range_of_λ_among_the_hybrids_as_percent_of_its_mean": 14}, "atoms_in_HSE06": {"orbital_that_takes_the_carrier": "By Löwdin's projections at x = 0.5 and one k-point, which can make like atoms differ, it has 68% on N7 (mostly p) and 6% on N11 (mostly p), and 4% on the half of the atoms that is furthest from the defect.", "bonds_and_near_distances_that_change_most_Å_from_+1_to_0": ["Si2–N7 1.708 → 1.633", "Si1–N7 1.698 → 1.632", "Si2–N10 1.726 → 1.763", "Si1–N12 1.735 → 1.768", "Si1–N8 1.734 → 1.766", "Si1–N9 1.729 → 1.757"], "columns": "atom | place at x = 0, in Å from the defect's middle | move to x = 1, in Å | moments at x = 0 and 1, in μB | Bader charges likewise", "nearest_atoms": ["C1 | 0.75 1.66 0.20 | 0.00 -0.03 -0.04 | 0.00 0.00 | 1.51 1.51", "C2 | -0.75 -1.66 -0.20 | 0.00 0.01 0.00 | 0.00 0.00 | 1.45 1.45", "N1 | -0.33 1.04 -0.03 | -0.03 0.00 0.02 | 0.03 0.00 | -1.68 -1.71", "N2 | 0.61 -1.78 -0.21 | 0.00 0.00 0.01 | 0.00 0.00 | -1.84 -1.84", "N3 | -1.43 -1.65 1.02 | 0.00 0.00 0.01 | 0.00 0.00 | -1.81 -1.82", "N4 | -1.43 -1.65 -1.42 | 0.00 0.01 0.00 | 0.00 0.00 | -1.81 -1.81", "N5 | 0.91 3.06 -0.11 | -0.01 -0.01 -0.01 | 0.00 0.00 | -1.92 -1.92", "N6 | 1.73 1.10 1.16 | -0.01 -0.01 -0.01 | 0.00 0.00 | -1.90 -1.91", "N7 | 1.96 0.95 -1.82 | -0.08 -0.09 0.07 | 0.69 0.00 | -1.68 -2.26", "Si1 | 1.00 1.37 -3.15 | 0.05 -0.02 0.10 | 0.05 0.00 | 3.19 3.19", "N8 | -0.58 0.68 -2.99 | -0.01 0.01 -0.02 | 0.01 0.00 | -2.37 -2.38", "N9 | 0.84 3.09 -3.12 | -0.01 0.00 0.00 | 0.02 0.00 | -2.37 -2.39", "Si2 | 3.49 0.19 -1.69 | -0.08 0.06 -0.01 | 0.05 0.00 | 3.19 3.19", "N10 | 3.20 -1.51 -1.61 | 0.03 0.01 -0.01 | 0.01 0.00 | -2.38 -2.39", "N11 | 4.28 0.73 -3.13 | 0.03 -0.03 -0.01 | 0.06 0.00 | -2.35 -2.40", "N12 | 1.83 0.94 -4.61 | 0.01 0.00 0.03 | 0.00 0.00 | -2.40 -2.40"]}, "curves_in_HSE06": {"columns": "x | Q in u½Å | the cell's energy in eV above its own minimum, of C_Si–C_Si(+1) | of C_Si–C_Si(0). Brackets mark a point that the curve leaves out, as one charge's electrons are changing their state there or before it, and a dash one that wasn't obtained.", "points": ["-2.06 | -2.45 | 2.586 | 5.991", "-1.50 | -1.77 | 1.391 | 4.133", "-0.97 | -1.15 | 0.596 | 2.652", "-0.47 | -0.56 | 0.141 | 1.509", "0.00 | 0.00 | 0.000 | 0.708", "0.25 | 0.30 | 0.039 | 0.401", "0.50 | 0.59 | 0.156 | 0.179", "0.75 | 0.89 | 0.343 | 0.045", "1.00 | 1.19 | 0.580 | 0.000", "1.44 | 1.71 | (0.954) | 0.141", "1.91 | 2.26 | – | 0.600", "2.39 | 2.83 | – | 1.397", "2.90 | 3.44 | – | 2.593"]}, "host_crystal": {"primitive_cell_Å": ["0.0000 0.0000 -2.9061", "3.8027 -6.5865 0.0000", "-7.6055 0.0000 0.0000"], "supercell_matrix": [[0, 2, 1], [0, 1, -1], [-4, -1, 0]], "nearest_image_Å": 13.2, "means_over_directions_in_r²SCAN": {"optical_permittivity": 4.02, "static_permittivity": 7.75, "mean_longitudinal_optical_phonon_meV": 130}, "masses_of_one_band_and_valley_in_HSE06": {"electron": {"density_of_states": 0.71, "harmonic_mean": 0.47}, "hole": {"density_of_states": 1.0, "harmonic_mean": 0.96}}}, "notes_on_the_results": {"notes_with_values_in_HSE06_unless_they_name_another_method": ["This C_Si–C_Si(+1) lies 0.61 eV above the lowest that was found at that charge, and so is metastable. The level between the two charges' lowest states is at 1.31 eV from the valence band's edge.", "In the search for starts this pair at 0 lay above its separated parts at every Fermi level, so there it isn't bound, and would last only while they can't move."]}, "run_times": ["HSE06 relaxation and search for lower electronic states in our DFT code, 4 runs (168 atoms): 17 to 27 s each on one H100.", "HSE06 in our DFT code: both charges' relaxations, the points of both curves, and the searches for lower electronic states (168 atoms): 152 s on one H100.", "HSE06 relaxation of the perfect supercell, and band edges in the primitive cell, in our DFT code (168 atoms): 27 s on one H200.", "HSE06 electron–phonon couplings with the band edges in our DFT code (168 atoms): 104 s on one H100.", "DD-r²SCAN in our DFT code: both charges' relaxations, the points of both curves, and the searches for lower electronic states (168 atoms): 163 s on one H100.", "DD-r²SCAN relaxation of the perfect supercell, and band edges in the primitive cell, in our DFT code (168 atoms): 17 s on one H200.", "HISS in our DFT code: both charges' relaxations, the points of both curves, and the searches for lower electronic states (168 atoms): 225 s on one H100.", "HISS relaxation of the perfect supercell, and band edges in the primitive cell, in our DFT code (168 atoms): 37 s on one H200.", "r²SCAN in our DFT code: both charges' relaxations, the points of both curves, and the searches for lower electronic states (168 atoms): 510 s on 32 vCPUs (AMD EPYC 9755).", "r²SCAN relaxation of the perfect supercell, and band edges in the primitive cell, in our DFT code (168 atoms): 12 s on 32 vCPUs (AMD EPYC)."]}